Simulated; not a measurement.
{"formula": "Hf2CuSi", "space_group": "P2_1/m", "property": "orbital make-up of the electronic states", "method": {"name": "r²SCAN, with Löwdin's projections of the states", "program": "our DFT code", "known_error": "In our tests on 61 crystals, our DFT code and VASP agreed within 0.05 eV on a centre and 1 point on a share nine times in ten, but another choice of orbitals often changes a share by 10 to 60% of itself, and typically moves a centre by 0.1 eV, or by 0.3 for an early metal's d and 0.7 for a metal's p."}, "notes": ["Our DFT code projects the states on free atoms' orbitals, made orthogonal by Löwdin's method, and our own script averages over energy, so counts and shares are approximate.", "A shell's centre is the mean energy of the middle 80% of its filled states, over all its element's atoms, and its marks are the means around their 10% and 90% points. Its count includes its share of the bonds, so a formally empty shell has one too.", "Energies are from the Fermi level, and states are counted down to −12 eV, or −17 for Hf 5d and Si 3p. A shell may have gaps between its marks, so its centre is a mean and needn't be a level. Weight in a distant band can pull a mark far out, and the centre too.", "Densities of states are of both spins, and are converged to about 5%, except beside narrow peaks and in dips. Those at the Fermi level are averaged over about 0.1 eV, so beside a steep edge they take in its tail.", "The rest of the states lies in shells that aren't named, such as most elements' outer s, or in no orbital, as between the atoms. Most metals' empty p shells aren't projected on, so their neighbours' counts and shares take in part of that weight.", "These states are calculated without spin–orbit coupling, which would split Hf 5d."], "values": {"filled_shells": {"Hf 5d": {"electrons_per_atom": 3.1, "centre_eV": -1.95, "lower_mark_eV": -5.6, "upper_mark_eV": -0.3}, "Cu 3d": {"electrons_per_atom": 9.6, "centre_eV": -3.8, "lower_mark_eV": -4.5, "upper_mark_eV": -2.7}, "Si 3p": {"electrons_per_atom": 3.2, "centre_eV": -3.1, "lower_mark_eV": -5.6, "upper_mark_eV": -0.9}}, "states_at_the_fermi_level_per_eV_per_atom": 0.72, "mean_states_per_eV_per_atom_in_ranges_from_the_fermi_level": {"−1.5 to 0 eV": 0.79, "−0.3 to 0 eV": 0.76, "0 to 0.3 eV": 0.6, "0 to 1.5 eV": 0.46}, "shares_at_the_fermi_level_percent": {"Hf 5d": 76, "Cu 3d": 7, "Si 3p": 7, "the rest": 10}, "states_at_the_fermi_level_per_eV_per_atom_of_its_element": {"Hf 5d": 1.09, "Cu 3d": 0.21, "Si 3p": 0.19}}, "structure": {"cell": {"a": 5.283, "b": 3.677, "c": 7.568, "beta": 110.81}, "sites": [["Hf", "2e", 0.2076, 0.25, 0.4242], ["Hf", "2e", 0.2089, 0.25, 0.93], ["Cu", "2e", 0.6473, 0.25, 0.7878], ["Si", "2e", 0.6494, 0.25, 0.2886]], "relaxed_in": "r²SCAN", "starting_structure": "a calculated one from the Alexandria database"}, "ground_state": {"method": "r²SCAN", "program": "our DFT code", "energy_above_hull_meV_per_atom": 55, "magnetic_order": "none"}, "notes_on_the_results": {"notes": ["Within 1.5 eV of the Fermi level the density of states, per eV and atom and averaged over about 0.1 eV, is highest (1.11) at −0.55 eV. It stays above half of that from −2.53 to +0.23 eV, which reaches beyond those 1.5 eV. Within 1.5 eV of the Fermi level it is lowest (0.27) at the upper end of that range."]}, "run_times": {"this_property": ["Our DFT code, r²SCAN single point with density of states (8 atoms, 350 k-points, 2,340-point k-mesh for the density of states): 36 s on 16 vCPUs (AMD EPYC)."]}}